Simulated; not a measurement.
{"series": "Ions by the loss of X from Rh(chd)X, in the gas", "what_changes": "the ligand X", "about": "These values are gathered from the members' own records, and the series may have further members that aren't given here. A pair of members is compared in the methods that have both. The methods disagree on it if two put it in opposite orders, each by more than any stated margin, and it's otherwise too close to tell if one is within that margin. Signs are counted likewise. A percentage is null where the mean size is within the margin. Agreement between methods doesn't show that they're right.", "quantities": [{"quantity": "the threshold at 0 K of dissociative attachment, with the electron on what is lost, in eV", "methods_and_checks": ["A threshold is the least energy that an electron has to bring for the parts at rest, with no barrier or resonance calculated, and a negative one means that the step gives out energy. Single points in PySCF, in a triple-zeta basis with diffuse functions (quadruple zeta for CCSD(T)), on ωB97X-D3(BJ) structures, with a shared spin–orbit shift and, unless the value is vertical, zero-point energy. A member may never have been made. Each ion has the lowest form that any start reached. Other isomers weren't searched for, and may lie lower. Thresholds of attachment aren't checked against measurements."], "members": [{"member": "e⁻ + RhCp(chd) → Rh(chd) + Cp⁻ (X = Cp)", "ωB97M-V": 2.63, "PBE0-D3(BJ)": 2.73, "r²SCAN-D4": 2.83, "B2GP-PLYP-D3(BJ)": 3.13}, {"member": "e⁻ + RhH(chd) → Rh(chd) + H⁻ (X = H)", "ωB97M-V": 2.19, "PBE0-D3(BJ)": 2.32, "r²SCAN-D4": 2.42, "B2GP-PLYP-D3(BJ)": 2.58, "CCSD(T)": 2.38}, {"member": "e⁻ + Rh(NH2)(chd) → Rh(chd) + NH2⁻ (X = NH2, amido)", "ωB97M-V": 2.73, "PBE0-D3(BJ)": 2.96, "r²SCAN-D4": 3.12, "B2GP-PLYP-D3(BJ)": 3.14, "CCSD(T)": 3.03}, {"member": "e⁻ + Rh(acac)(chd) → Rh(chd) + acac⁻ (X = acac, acetylacetonato)", "ωB97M-V": 1.7, "PBE0-D3(BJ)": 1.77, "r²SCAN-D4": 1.99, "B2GP-PLYP-D3(BJ)": 2.05}], "agreement": {"margin": 0.05, "all methods": {"on_each_member's_sign": {"agree": 4, "disagree": 0}, "on_each_pair's_order": {"agree": 5, "disagree": 0, "too_close_to_tell": 1}}, "PBE0-D3(BJ) against ωB97M-V": {"on_each_member's_sign": {"agree": 4, "disagree": 0}, "on_each_pair's_order": {"agree": 6, "disagree": 0}, "mean_difference": 0.133, "mean_absolute_difference_as_percent_of_the_mean_size": 5.7, "mean_absolute_difference_in_changes_between_members_as_percent_of_their_mean_size": 14.4}, "r²SCAN-D4 against ωB97M-V": {"on_each_member's_sign": {"agree": 4, "disagree": 0}, "on_each_pair's_order": {"agree": 6, "disagree": 0}, "mean_difference": 0.278, "mean_absolute_difference_as_percent_of_the_mean_size": 12.0, "mean_absolute_difference_in_changes_between_members_as_percent_of_their_mean_size": 17.8}, "B2GP-PLYP-D3(BJ) against ωB97M-V": {"on_each_member's_sign": {"agree": 4, "disagree": 0}, "on_each_pair's_order": {"agree": 5, "disagree": 0, "too_close_to_tell": 1}, "mean_difference": 0.413, "mean_absolute_difference_as_percent_of_the_mean_size": 17.8, "mean_absolute_difference_in_changes_between_members_as_percent_of_their_mean_size": 13.3}, "CCSD(T) against ωB97M-V": {"on_each_member's_sign": {"agree": 2, "disagree": 0}, "on_each_pair's_order": {"agree": 1, "disagree": 0}, "mean_difference": 0.245, "mean_absolute_difference_as_percent_of_the_mean_size": 10.0, "mean_absolute_difference_in_changes_between_members_as_percent_of_their_mean_size": 20.4}}}, {"quantity": "the threshold at 0 K of dissociative ionisation, in eV", "methods_and_checks": ["A threshold is the least energy that an electron has to bring for the parts at rest, with no barrier or resonance calculated, and a negative one means that the step gives out energy. Single points in PySCF, in a triple-zeta basis with diffuse functions (quadruple zeta for CCSD(T)), on ωB97X-D3(BJ) structures, with a shared spin–orbit shift and, unless the value is vertical, zero-point energy. A member may never have been made. Each ion has the lowest form that any start reached. Other isomers weren't searched for, and may lie lower. The check that follows covers only the members that are marked as within it. On 16 measured thresholds of dissociative ionisation (of halomethanes, three hydrides and three carbonyls), ωB97M-V is off by a mean of 0.25 eV (2.1%), which passes the limit of 3% that was set beforehand, as do its trends."], "members": [{"member": "e⁻ + RhCp(chd) → Rh(chd)⁺ + Cp + 2 e⁻ (X = Cp)", "ωB97M-V": 10.23, "PBE0-D3(BJ)": 10.22, "r²SCAN-D4": 10.25, "B2GP-PLYP-D3(BJ)": 10.56}, {"member": "e⁻ + RhH(chd) → Rh(chd)⁺ + H + 2 e⁻ (X = H)", "ωB97M-V": 8.76, "PBE0-D3(BJ)": 8.67, "r²SCAN-D4": 8.83, "B2GP-PLYP-D3(BJ)": 8.68, "CCSD(T)": 8.82}, {"member": "e⁻ + Rh(NH2)(chd) → Rh(chd)⁺ + NH2 + 2 e⁻ (X = NH2, amido)", "ωB97M-V": 9.22, "PBE0-D3(BJ)": 9.27, "r²SCAN-D4": 9.38, "B2GP-PLYP-D3(BJ)": 9.38, "CCSD(T)": 9.47}, {"member": "e⁻ + Rh(acac)(chd) → Rh(chd)⁺ + acac + 2 e⁻ (X = acac, acetylacetonato)", "ωB97M-V": 10.22, "PBE0-D3(BJ)": 10.22, "r²SCAN-D4": 10.43, "B2GP-PLYP-D3(BJ)": 10.45}], "agreement": {"margin": 0.05, "all methods": {"on_each_member's_sign": {"agree": 4, "disagree": 0}, "on_each_pair's_order": {"agree": 5, "disagree": 1}}, "PBE0-D3(BJ) against ωB97M-V": {"on_each_member's_sign": {"agree": 4, "disagree": 0}, "on_each_pair's_order": {"agree": 5, "disagree": 0, "too_close_to_tell": 1}, "mean_difference": -0.0125, "mean_absolute_difference_as_percent_of_the_mean_size": 0.4, "mean_absolute_difference_in_changes_between_members_as_percent_of_their_mean_size": 7.9}, "r²SCAN-D4 against ωB97M-V": {"on_each_member's_sign": {"agree": 4, "disagree": 0}, "on_each_pair's_order": {"agree": 5, "disagree": 0, "too_close_to_tell": 1}, "mean_difference": 0.115, "mean_absolute_difference_as_percent_of_the_mean_size": 1.2, "mean_absolute_difference_in_changes_between_members_as_percent_of_their_mean_size": 12.2}, "B2GP-PLYP-D3(BJ) against ωB97M-V": {"on_each_member's_sign": {"agree": 4, "disagree": 0}, "on_each_pair's_order": {"agree": 5, "disagree": 0, "too_close_to_tell": 1}, "mean_difference": 0.16, "mean_absolute_difference_as_percent_of_the_mean_size": 2.1, "mean_absolute_difference_in_changes_between_members_as_percent_of_their_mean_size": 24.0}, "CCSD(T) against ωB97M-V": {"on_each_member's_sign": {"agree": 2, "disagree": 0}, "on_each_pair's_order": {"agree": 1, "disagree": 0}, "mean_difference": 0.155, "mean_absolute_difference_as_percent_of_the_mean_size": 1.7, "mean_absolute_difference_in_changes_between_members_as_percent_of_their_mean_size": 41.3}}}, {"quantity": "the threshold at 0 K of dissociative attachment, with the electron on what remains, in eV", "methods_and_checks": ["A threshold is the least energy that an electron has to bring for the parts at rest, with no barrier or resonance calculated, and a negative one means that the step gives out energy. Single points in PySCF, in a triple-zeta basis with diffuse functions (quadruple zeta for CCSD(T)), on ωB97X-D3(BJ) structures, with a shared spin–orbit shift and, unless the value is vertical, zero-point energy. A member may never have been made. Each ion has the lowest form that any start reached. Other isomers weren't searched for, and may lie lower. Thresholds of attachment aren't checked against measurements."], "members": [{"member": "e⁻ + RhCp(chd) → Rh(chd)⁻ + Cp (X = Cp)", "note": "In the reference determinant of B2GP-PLYP-D3(BJ), Rh(chd)⁻ is a mixture of spins (⟨S²⟩ is 2.18, against 2.00 for a pure triplet), which makes B2GP-PLYP-D3(BJ) less sure.", "ωB97M-V": 4.12, "PBE0-D3(BJ)": 4.0, "r²SCAN-D4": 3.9, "B2GP-PLYP-D3(BJ)": 4.63}, {"member": "e⁻ + RhH(chd) → Rh(chd)⁻ + H (X = H)", "note": "In the reference determinant of B2GP-PLYP-D3(BJ), Rh(chd)⁻ is a mixture of spins (⟨S²⟩ is 2.18, against 2.00 for a pure triplet), which makes B2GP-PLYP-D3(BJ) less sure.", "ωB97M-V": 2.66, "PBE0-D3(BJ)": 2.45, "r²SCAN-D4": 2.48, "B2GP-PLYP-D3(BJ)": 2.75, "CCSD(T)": 2.53}, {"member": "e⁻ + Rh(NH2)(chd) → Rh(chd)⁻ + NH2 (X = NH2, amido)", "note": "In the reference determinant of B2GP-PLYP-D3(BJ), Rh(chd)⁻ is a mixture of spins (⟨S²⟩ is 2.18, against 2.00 for a pure triplet), which makes B2GP-PLYP-D3(BJ) less sure.", "ωB97M-V": 3.11, "PBE0-D3(BJ)": 3.04, "r²SCAN-D4": 3.03, "B2GP-PLYP-D3(BJ)": 3.45, "CCSD(T)": 3.18}, {"member": "e⁻ + Rh(acac)(chd) → Rh(chd)⁻ + acac (X = acac, acetylacetonato)", "note": "In the reference determinant of B2GP-PLYP-D3(BJ), Rh(chd)⁻ is a mixture of spins (⟨S²⟩ is 2.18, against 2.00 for a pure triplet), which makes B2GP-PLYP-D3(BJ) less sure.", "ωB97M-V": 4.12, "PBE0-D3(BJ)": 3.99, "r²SCAN-D4": 4.08, "B2GP-PLYP-D3(BJ)": 4.52}], "agreement": {"margin": 0.05, "all methods": {"on_each_member's_sign": {"agree": 4, "disagree": 0}, "on_each_pair's_order": {"agree": 5, "disagree": 1}}, "PBE0-D3(BJ) against ωB97M-V": {"on_each_member's_sign": {"agree": 4, "disagree": 0}, "on_each_pair's_order": {"agree": 5, "disagree": 0, "too_close_to_tell": 1}, "mean_difference": -0.132, "mean_absolute_difference_as_percent_of_the_mean_size": 3.8, "mean_absolute_difference_in_changes_between_members_as_percent_of_their_mean_size": 8.0}, "r²SCAN-D4 against ωB97M-V": {"on_each_member's_sign": {"agree": 4, "disagree": 0}, "on_each_pair's_order": {"agree": 5, "disagree": 0, "too_close_to_tell": 1}, "mean_difference": -0.13, "mean_absolute_difference_as_percent_of_the_mean_size": 3.7, "mean_absolute_difference_in_changes_between_members_as_percent_of_their_mean_size": 11.9}, "B2GP-PLYP-D3(BJ) against ωB97M-V": {"on_each_member's_sign": {"agree": 4, "disagree": 0}, "on_each_pair's_order": {"agree": 5, "disagree": 0, "too_close_to_tell": 1}, "mean_difference": 0.335, "mean_absolute_difference_as_percent_of_the_mean_size": 9.6, "mean_absolute_difference_in_changes_between_members_as_percent_of_their_mean_size": 24.5}, "CCSD(T) against ωB97M-V": {"on_each_member's_sign": {"agree": 2, "disagree": 0}, "on_each_pair's_order": {"agree": 1, "disagree": 0}, "mean_difference": -0.03, "mean_absolute_difference_as_percent_of_the_mean_size": 3.5, "mean_absolute_difference_in_changes_between_members_as_percent_of_their_mean_size": 44.4}}}]}